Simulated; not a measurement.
{"film": "amorphous In–Zn oxide (In:Zn = 5:1)", "defect": "one or two trapped holes", "series": "Trapped holes in amorphous In–Zn oxide (In:Zn = 5:1), from site to site", "method": "Plane-wave PAW DFT in our DFT code, at the one k-point (¼, ¼, ¼) and at the film's own fixed lattice. r²SCAN found the structures, with the middle of a smooth cutoff at 330 eV in the searches and then at 540 eV. HSE06, DD-PBE0 and HISS are single points at those structures, at 510 eV. DD-PBE0 has 1/ε∞ = 0.244 of exact exchange, by the film's calculated ε∞, and HISS is a double range-separated hybrid. An even number of electrons was relaxed without spin, and then tested for a lower magnetic state in r²SCAN, but not in the hybrids. \"HSE06, relaxed\" is no single point, but has each structure converged again in HSE06. At each charge DFT relaxed starting structures about the site. Where a first round of those gave a form of the wanted sort, with an even number of electrons, a learned potential proposed more. The lowest form of that sort was taken, which needn't be the lowest in the cell. Where hops were searched, it then settled, step by step, into any lower minimum that it reaches with its charge kept, either over less than 0.2 eV or, if that minimum is no hop away, by a way no higher than its lowest hop. The film wasn't annealed about it. No atom comes or goes, and charge 0 is the perfect film. At +2 two O are bonded, as a peroxide. The first starts lay within about 3.5 Å of the chosen O, and were followed wherever they relaxed to. At +1 one hole is trapped, within 4.2 Å of the chosen O, and may lie on other atoms. A single hole counts as trapped if two atoms have at least 0.45 of its spin in r²SCAN, by Hirshfeld's moments. r²SCAN tends to spread a hole, and to distort the film too little about it. It may find none where a hybrid would, and the hybrids' single points may bind one too weakly. That, or a missed form, would make the correlation energy U too low. So a hole was also relaxed in HSE06 directly, with the metals pushed back from one O near the defect, and the spin set there. It began from r²SCAN's lowest minimum, or from the form with no hole, and r²SCAN's starts may include its result. In \"HSE06, relaxed\", levels and comparisons between sites take the lower of the two forms, unless that hole went over 4.2 Å away. Where it's over 0.1 eV the lower, those comparisons leave out the other methods' values that involve this charge, as a film's means always do. They leave out those values in every method where HSE06's hole didn't stay at the defect, and r²SCAN's lies over 0.2 eV above one that spread or went elsewhere. A formation energy has the Fermi level at the same method's conduction edge and has Kumagai and Oba's correction for a charge's images. A level (q/q′) is the Fermi level at which those charges' lowest forms tie. Unless they say otherwise, levels are counted from the same method's conduction edge in the perfect cell, with its atoms at rest, so a positive one is in the band. The valence edge is that cell's highest filled level, and a level under it means that the holes would rather be in the band. Two charges' forms may lie at different places, and what is calculated from both then includes the energy of that move. The edges are from a 2×2×2 mesh through Γ. Electrons that spread over more than a quarter of the atoms are the band's, and give no value. Atoms' charges and spins, lengths and harmonic wavenumbers are r²SCAN's, the last with all but the defect's own atoms held. A free energy adds the ideal gases, those atoms' modes and an O₂'s spin states, less the chosen O's three modes for each O of the film that those atoms include or replace, and no other change in the film's vibrations or edges. To see whether the glass itself had relaxed, each of r²SCAN's forms was undone and relaxed, which can miss a gain. A form one hop away wasn't, and may include one. It's the end of a hop that was recorded, and others may end lower. In, Ga and Zn count as bonded to O, F or N within 2.65, 2.35 and 2.5 Å, and to Cl within 0.35 more. Two anions are bonded within 2.1 Å, or 2.3 with Cl. A metal's count of O leaves out an added O₂. Its bond to O is broken or made if it passes that length by 0.15 Å on both sides. Coordinates are in Å from the middle of the defect's anions, or from the O that has most of a lone hole, as are a form's distances to the chosen site and to other forms. The film's change leaves out any atom that is added or taken out, with its bonds.", "film's_making": "The film is modelled by 7 cubic, periodic and stoichiometric cells of 174 atoms, with no surface and no hydrogen of their own. A learned potential cooled each from a melt, at 30 K/ps from 1,900 to 700 K, at no pressure. Most compositions were cooled more slowly, but those like this one then tend to crystallise. 1 more of this film's cells was dropped for beginning to crystallise. r²SCAN relaxed the cells to zero pressure, though a cube keeps a shear stress of about 1 GPa, and aged them: it put a vacancy (neutral, and +2) or a proton at each O, or a hydride beside each metal atom, relaxed, undid that and relaxed again, and kept any form that was over 0.04 eV lower with no O–O or metal–metal bond. A wider search can still find lower ones. A sputtered or ALD film isn't made so, and its structure may differ.", "known_errors": "At 30 sites of ten such defects in three compositions, r²SCAN's search was repeated with up to twice the starts and other random shakes. Of their 55 forms, 51 kept their energy within 0.05 eV. The other four differed by 0.3 to 0.5 eV (20 to 35% of r²SCAN's mean gap), two each way, so a search can miss a lower form. In cells four times as large, relaxed again in r²SCAN at the lower cutoff and with no new search, 55 formation energies moved by 0.13 eV, and 39 levels by 0.12 (root mean squares; both about 9% of that gap). Those of charged added O, of two holes and of two trapped electrons moved by up to 0.5. One lone hole spread further there. At the same structures, 16 r²SCAN levels differed in VASP by 0.04 eV, and 47 formation energies by 0.08 (root mean squares; 3 and 6% of that gap). From each method's conduction edge, 27 two-electron levels of added O, and of N, F or Cl in an O's place, lay on average 0.60 eV higher in r²SCAN than in the RPA with G₀W₀'s edge, and 0.42 higher in HSE06 (20 and 14% of G₀W₀'s gap). DD-PBE0's and HISS's differed from the RPA's by 2 and 4% of it (root mean squares).", "lab_check": "No energy or level of this defect in an amorphous film was compared with a measurement, so those and their trends with composition are unchecked. We found no sound measured energy of a peroxide of In, Ga or Zn. In crystals, the enthalpies of making Li₂O₂, SrO₂ and BaO₂ from their metals' oxides and O₂ were compared with measured ones, at 298 K and with r²SCAN's harmonic modes. HSE06's were too high by 0.29 eV for each added O (a root mean square; 49% of their size), which misses our bar of 0.2 eV, DD-PBE0's by 49%, HISS's by 41% and r²SCAN's by 27%. HSE06's changes between metals were off by 17% of the measured changes, within our bar of 50%. In crystalline β-Ga₂O₃ a spin resonance is put down to a hole that traps itself on one O, though that is disputed. r²SCAN's search found none there, which is a miss. HSE06's direct relaxation was added after that, and so doesn't count, but traps one, with its level 0.14 eV (3% of the gap) over the valence edge. HSE06's gap of amorphous InGaZnO₄ is 21% under measured ones, and DD-PBE0's and HISS's are 8 to 9% over.", "cell": {"atoms": "In60 Zn12 O102", "side_Å": 13.24, "film's_density_g/cm³": 6.63}, "site": "cell 6, site 100, an O that was chosen for having the largest share of its cell's highest filled level in r²SCAN", "that_O_in_the_perfect_film": {"its_metals_(and_how_many_O_each_has)": "Zn at 1.90 Å (4 O), In at 2.09 Å (6 O), In at 2.22 Å (6 O)", "Bader_charge_e": -1.28, "electron's_potential_energy_over_the_mean_at_O_eV": 0.73, "atoms_within_3.5_Å_of_it_xyz": "O 0.00 0.00 0.00; Zn 0.01 -0.95 -1.65; In 1.67 1.24 -0.14; In -2.21 0.14 0.05; Zn -0.69 1.32 2.08; O -1.84 -0.05 -2.11; O 1.11 1.94 1.83; O 0.30 2.93 -0.66; O -2.06 -0.14 2.23; O 2.77 -0.35 1.39; O -2.17 2.09 0.85; O 0.02 -2.57 1.84; O -2.59 -1.93 -0.10; O 2.55 -1.77 -0.92; O -0.10 -2.91 -1.60; In 2.04 -2.32 1.32; O 1.04 -0.32 -3.25"}, "cell's_gap_eV": {"r²SCAN": 1.03, "HSE06": 2.03, "DD-PBE0": 2.66, "HISS": 2.93, "HSE06, relaxed": 2.12}, "calculated_static_permittivity_in_the_correction": 15.4, "charges": [{"charge": "+2", "starting_structures": "51, of which 1 shared their charge with a band, or had no bond to hold it", "it_is": "a peroxide ion", "bonds": ["O–O at 1.493 Å"], "its_anions": [{"atom": "O", "its_metals_(and_how_many_O_each_has)": "Zn at 1.98 Å (4 O), In at 2.46 Å (6 O), In at 2.64 Å (6 O)", "Bader_charge_e": -0.7}, {"atom": "O", "its_metals_(and_how_many_O_each_has)": "In at 2.18 Å (5 O), In at 2.32 Å (6 O)", "Bader_charge_e": -0.69}], "from_the_chosen_site_Å": 1.31, "film's_change": {"furthest_move": "O by 1.15 Å", "move_over_0.5_Å": "2 O", "bonds_broken": "3 In–O", "bonds_made": "2 In–O"}, "atoms_within_3.5_Å_xyz": "O -0.06 0.64 -0.38; O 0.06 -0.64 0.38; Zn -0.04 0.24 -2.32; In 2.18 -1.13 0.57; In -1.35 -2.26 -0.51; In -2.44 1.26 -0.47; O -2.14 0.87 1.68; O -0.12 -1.73 -2.30; Zn -0.80 2.40 1.58; O 2.78 0.89 0.72; O -2.80 -0.75 -0.98; In 1.89 2.40 -0.67; O 2.66 -0.62 -1.58; O -1.79 1.23 -2.57; O 0.98 2.99 1.21; In -1.26 -0.26 3.25", "its_own_atoms'_wavenumbers_cm⁻¹": [823, 456, 421, 312, 271, 213], "formation_energy_eV": {"r²SCAN": 1.45, "HSE06": 1.81, "DD-PBE0": 2.36, "HISS": 2.87, "HSE06, relaxed": 1.84}, "of_which_the_images'_correction_in_r²SCAN_eV": 0.35}, {"charge": "+1", "starting_structures": "11", "atoms_with_at_least_0.1_of_the_hole's_spin": [{"atom": "O", "its_metals_(and_how_many_O_each_has)": "Zn at 1.93 Å (4 O), In at 2.22 Å (6 O), In at 2.36 Å (6 O)", "Bader_charge_e": -0.96, "spin": 0.54}, {"atom": "O", "its_metals_(and_how_many_O_each_has)": "In at 2.11 Å (5 O), In at 2.21 Å (6 O), In at 2.28 Å (5 O)", "Bader_charge_e": -1.09, "spin": 0.33, "from_the_first_Å": 2.53}], "from_the_chosen_site_Å": 0.09, "film's_change": {"furthest_move": "O by 0.57 Å", "move_over_0.5_Å": "1 O", "bonds_broken": "2 In–O", "bonds_made": "1 In–O"}, "atoms_within_3.5_Å_xyz": "O 0.00 0.00 0.00; Zn -0.01 -0.85 -1.73; In 1.79 1.30 -0.12; In -2.35 0.22 0.04; O -0.03 -2.10 1.40; Zn -0.73 1.36 2.10; O -1.80 0.12 -2.08; O 1.07 1.97 1.81; O 0.36 2.86 -0.70; O -2.10 -0.12 2.18; O 2.77 -0.25 1.31; O -2.17 2.16 0.84; O 2.57 -1.70 -0.99; In 2.06 -2.24 1.19; O -0.11 -2.81 -1.70; O -2.71 -1.82 -0.38; O 1.04 -0.25 -3.29", "formation_energy_eV": {"r²SCAN": 0.93, "HSE06": 1.36, "DD-PBE0": 1.64, "HISS": 1.94, "HSE06, relaxed": 1.34}, "of_which_the_images'_correction_in_r²SCAN_eV": 0.07, "the_hole_as_it_relaxed_in_HSE06_directly,_with_that_method's_lengths_and_spins": {"atoms_with_at_least_0.1_of_the_hole's_spin": [{"atom": "O", "its_metals_(and_how_many_O_each_has)": "Zn at 1.95 Å (4 O), In at 2.22 Å (6 O), In at 2.43 Å (6 O)", "spin": 0.82}], "from_the_chosen_site_Å": 0.12, "from_the_other_charges'_forms_Å": {"+2": 1.4}, "film's_change": {"furthest_move": "In by 0.62 Å", "move_over_0.5_Å": "1 In", "bonds_broken": "3 In–O", "bonds_made": "1 In–O"}, "formation_energy_eV": {"HSE06, relaxed": 1.34}}}], "between_the_charges'_forms_in_r²SCAN_Å": {"+2 and +1": 1.2}, "levels_from_the_conduction_edge_eV": {"(+2/0)": {"r²SCAN": -0.72, "HSE06": -0.9, "DD-PBE0": -1.18, "HISS": -1.43, "HSE06, relaxed": -0.92}, "(+2/+1)": {"r²SCAN": -0.52, "HSE06": -0.44, "DD-PBE0": -0.72, "HISS": -0.93, "HSE06, relaxed": -0.51}, "(+1/0)": {"r²SCAN": -0.93, "HSE06": -1.36, "DD-PBE0": -1.64, "HISS": -1.94, "HSE06, relaxed": -1.34}}, "those_levels_over_the_valence_edge_eV": {"(+2/0)": {"r²SCAN": 0.3, "HSE06": 1.13, "DD-PBE0": 1.48, "HISS": 1.5, "HSE06, relaxed": 1.2}, "(+2/+1)": {"r²SCAN": 0.51, "HSE06": 1.58, "DD-PBE0": 1.94, "HISS": 2.0, "HSE06, relaxed": 1.61}, "(+1/0)": {"r²SCAN": 0.1, "HSE06": 0.67, "DD-PBE0": 1.02, "HISS": 0.99, "HSE06, relaxed": 0.78}}, "correlation_energy_U,_the_second_electron's_level_less_the_first's_eV": {"r²SCAN": -0.41, "HSE06": -0.92, "DD-PBE0": -0.92, "HISS": -1.02, "HSE06, relaxed": -0.83}, "note_on_the_runs": "A run of rough relaxations has up to four, with the time of all and the steps of the longest.", "run_times": ["rough r²SCAN relaxations of a search, in our DFT code, 26 runs (174 atoms): 103 to 2,296 s each on 4 vCPUs (AMD EPYC, Intel Xeon).", "relaxations with a learned potential, and not DFT (174 atoms): 8 s on one shared H100.", "r²SCAN relaxation and single point, in our DFT code, 3 runs (174 atoms): 300 to 845 s each on 8 vCPUs (Intel Xeon).", "single points in HSE06, DD-PBE0, HISS, with the search for lower states, in our DFT code, 3 runs (174 atoms): 47 to 132 s each on one H100.", "HSE06 relaxation and single point, in our DFT code, 4 runs (174 atoms): 22 to 71 s each on one H100.", "r²SCAN force constants by finite differences, in our DFT code, 2 runs (174 atoms): 215 to 373 s each on 8 vCPUs (AMD EPYC).", "rough r²SCAN relaxations of a search, in our DFT code (174 atoms): 41 s on 8 vCPUs (AMD EPYC).", "single points in r²SCAN, HSE06, DD-PBE0, HISS, with the search for lower states, in our DFT code (174 atoms): 137 s on one H100.", "single points in HSE06, with the search for lower states, in our DFT code (174 atoms): 40 s on one H100."]}